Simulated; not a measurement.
{"formula": "BaMg3(CO3)4", "space_group": "R32", "property": "point defect", "of": {"defect": "Ba vacancy"}, "method": {"name": "HSE06 supercell at one k-point, with the atoms held where r²SCAN left them after a search in PBEsol, and corrected for its size", "program": "VASP 6.6.1, with our DFT code for the band gap and the permittivities, and pydefect 0.10.1 for the correction", "known_error": "This sort of defect wasn't checked systematically, but donors' levels deeper than 0.1 eV were 0.3 eV from measured ones on average, and anion vacancies' 0.5 eV; it binds localised holes less deeply than our study in r²SCAN, by up to 2 eV in the widest gaps."}, "notes": ["Charges from +2 to −2 were calculated, in a supercell of 80 atoms whose images lie 9.6 Å apart. There, at one mean-value k-point, away from Γ, VASP relaxed 20 defect structures with PBEsol, and then, with r²SCAN, the best at each charge that the defect held. A relaxation stops, often at its first step in the second functional, once it is predicted to gain under 4 meV more in the first or 8 meV in the second, and that gain is counted. One that runs out of steps may have up to 50 meV left. The size correction (after Kumagai and Oba) uses a static permittivity of 8 to 20 by axis.", "Only the nearest neighbours are listed, so longer bonds may be left out.", "The remaining notes are on the crystal's structure and ground state.", "The gap in r²SCAN is typically 20 to 30% too narrow, by our tests."], "caution": "Some of these results are doubtful; see the notes after them.", "structure": {"cell": {"a": 9.638, "c": 8.128}, "sites": [["Ba", "3a", 0, 0, 0], ["Mg", "9d", 0.5488, 0, 0], ["C", "3b", 0, 0, 0.5], ["C", "9e", 0.4496, 0, 0.5], ["O", "9e", 0.5854, 0, 0.5], ["O", "9e", 0.8659, 0, 0.5], ["O", "18f", 0.0121, 0.2164, 0.2007]], "relaxed_in": "r²SCAN", "starting_structure": "a calculated one from the Alexandria database"}, "values": {"host_band_gap_eV": 6.81, "stable_charges": [0, -1, -2], "further_charges_may_be_stable": true, "transition_levels": [{"charges": "0/-1", "above_valence_band_eV": 0.89, "below_conduction_band_eV": 5.93}, {"charges": "-1/-2", "above_valence_band_eV": 0.91, "below_conduction_band_eV": 5.9}]}, "ground_state": {"method": "r²SCAN", "program": "our DFT code", "energy_above_hull_meV_per_atom": 36, "magnetic_order": "none"}, "notes_on_the_results": {"notes": ["VASP then ran HSE06 on two of the defect's structures and on the perfect cell, with the atoms held. Those are the states that were stable in r²SCAN or might become so. The valence-band top is the perfect cell's highest level, moved by r²SCAN's step from its k-point to the true top, and the gap of 6.8 eV is HSE06's by our DFT code.", "A hybrid can put a charge's structures and spins in another order than r²SCAN does, and tends to favour bonds between anions. So any other one that r²SCAN had relaxed was to be repeated too, if by r²SCAN's differences of energy it would come within 0.2 eV of being stable in HSE06, within 0.5 eV at a charge that HSE06 hadn't yet run, or within 0.8 eV where it has more such bonds than r²SCAN's choice. That added one run, at a charge of 0. By that, the charge of 0 comes out stable too. Two further states at a charge of +2 and +1 were left out, since r²SCAN holds their carriers only loosely. One of them may be stable all the same.", "As the Fermi level rises through the gap, the defect's charge goes from 0 to −1, then −2. (0/−1) lies 0.89 eV above the valence-band top and 5.93 eV below the conduction-band bottom. (−1/−2) lies 0.91 eV above the valence-band top and 5.90 eV below the conduction-band bottom. No positive state was found to be stable in the gap.", "Counting from the valence-band top, the study from r²SCAN's energies, in the same gap, has (0/−1) not settled; (−1/−2) at 2.06 eV. That study's energy at a charge of −1 isn't plain r²SCAN's, whose self-interaction tends to spread a carrier. The trapped hole's energy is taken from its orbital, as calculated in the same structure without that carrier.", "At a charge of −2, its 6 nearest O (at first 2.60 Å away) move about 0.1 Å inwards, and its 6 nearest C (at first 3.13 Å away) move about 0.1 Å inwards. At a charge of −1, with one unpaired electron and 83% of the atoms' spin on two O, its 6 nearest O (at first 2.60 Å away) move about 0.15 Å inwards, and its 6 nearest C (at first 3.13 Å away) move about 0.1 Å inwards. At a charge of 0, one O atom nearby moves 2.1 Å towards the site, and then has 1 C at 1.23 Å, while 2 other O atoms move 1.1 to 2.0 Å, and two O have formed a bond of 1.49 Å.", "At a charge of 0, HSE06 leaves a force of 1.2 eV/Å, net of any in the perfect cell, on an atom, so that state might gain up to some tenths of an eV by relaxing. With self-interaction taken out, the study in r²SCAN traps a hole 2.06 eV from the valence-band top, at a charge of −1. Methods can differ by half an eV or more on such a carrier, even on one structure.", "At a charge of +2 at least one starting structure didn't settle, or rearranged the whole cell, and is left out. At a charge of 0 or above, the vacancy's holes can bond the anions around it in many ways. So further starting structures brought those anions together, or moved one towards the empty site. The most promising new structures, if any, were also relaxed in r²SCAN, and count where it finds them clearly lower. A still lower one isn't ruled out.", "The study in r²SCAN has these doubts, which the hybrid hasn't tested. With the Fermi level at the valence-band top, Mg on Ba's site and a distant vacancy of Mg together cost 1.0 eV less, so there this vacancy may turn into such a pair.", "The charge −1 is stable by only 0.01 eV, which is within this method's error, so it may not be stable at all. HSE06 often makes so wide a gap too narrow, by a few tenths of an eV or, in the widest, by over 2 eV, so levels may lie further from one edge or both than is given, and one just inside the true gap may be missed."]}, "run_times": {"this_property": ["Our DFT code, r²SCAN single point (20 atoms, 54 k-points): 11 s on 4 vCPUs (AMD EPYC).", "Our DFT code, HSE06 single point with band energies (20 atoms, 3×3×3 k-mesh, bands at 4 k-points): 45 s on 16 vCPUs (AMD EPYC).", "Our DFT code, r²SCAN single point with band energies (20 atoms, 100 k-points, bands at 4 k-points): 13 s on 4 vCPUs (AMD EPYC).", "Our DFT code, r²SCAN DFPT Γ-point phonons, permittivity and Born charges with their ground state (20 atoms, 54 k-points, further k-points of its own for the field's response): 33 s on 16 vCPUs (AMD EPYC).", "pydefect, finite-size charge corrections, 25 runs: 2 to 3 s each on 4 vCPUs, summing to 57 s.", "Its runs, timed or not, include those on the perfect crystal, and the semilocal search for the defect's structures."]}}